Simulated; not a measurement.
{"formula": "TlGa2Cl8", "space_group": "C2/m", "property": "band gap", "method": {"name": "HSE06, without phonons or spin–orbit coupling, but for the values that name the coupling", "program": "dft", "known_error": "We have no test on such magnets, and in our tests on 44 magnetic insulators of 3d metals HSE06 missed the measured gap by 0.7 eV on average."}, "notes": ["Whether the gap is direct is judged in the zone of the magnetic cell, which is twice as large as the crystal's primitive cell and folds its bands.", "That is with the moments along c, and is only an estimate, since a magnet's band edges may be other states in the two methods.", "The remaining notes are on the crystal's structure and ground state.", "r²SCAN+rVV10 can choose the wrong magnetic order, or give one to a crystal that really has none."], "caution": "The crystal's structure or ground state is in some doubt; see the notes after the results.", "structure": {"cell": {"a": 12.838, "b": 7.533, "c": 6.466, "beta": 100.88}, "sites": [["Tl", "2a", 0, 0, 0], ["Ga", "4i", 0.1971, 0, 0.6601], ["Cl", "4i", 0.1844, 0, 0.3135], ["Cl", "4i", 0.3638, 0, 0.784], ["Cl", "8j", 0.1087, 0.2281, 0.7534]], "relaxed_in": "r²SCAN+rVV10", "starting_structure": "a calculated one from the Alexandria database"}, "values": {"band_gap_eV": 0.91, "gap_type": "indirect", "least_direct_gap_eV": 0.96, "band_gap_with_spin_orbit_eV": 0.92, "sizes_of_the_largest_moments_within_atomic_spheres_μB": {"Tl": 0.29}}, "ground_state": {"method": "r²SCAN+rVV10", "program": "dft", "energy_above_hull_meV_per_atom": 53, "band_gap_eV": 0.34, "band_gap_with_spin_orbit_eV": 0.35, "magnetic_order": "antiferromagnetic"}, "notes_on_the_results": {"notes": ["The gap with spin–orbit coupling is HSE06's, plus the 0.01 eV that the coupling adds to the gap in r²SCAN+rVV10 on this structure.", "The coupling changes the ground state's gap by at most a third, and on average narrows its direct gaps by under a third of the least one, so the bands are taken not to be inverted by it.", "The remaining notes are on the crystal's structure and ground state.", "The crystal's relaxation moved far from the starting structure.", "By the formula's charges, its Tl has a partly filled s shell, so in the real crystal those ions may split into two valences, and have no moments. In our tests the lowest forms of BaBiO₃, SrBiO₃ and BiO₂ had two Bi sites and no moments."]}, "run_times": {"this_property": ["HSE06 single point with band energies (22 atoms, 18 k-points, bands at 6 k-points, spin-polarised): 57 s on 32 vCPUs (Intel Xeon)."]}}